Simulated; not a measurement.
{"step": "CH2C(C)OH* → CHC(C)OH* + H*", "face": "Ir(100)", "about": "Part of a network of reactions for the thermal atomic layer deposition of Ir on itself. The slab was cut from the crystal at rev-vdW-DF2's lattice (a = 3.859 Å), and is 7.7 Å thick, with its lowest 60% of atoms held. In rev-vdW-DF2 its surface energy is 22% above that of the lowest face that was tried, (111). In rev-vdW-DF2's tests of this slab with Cl, CO and an adatom, a finer k-mesh than the energies' moved an energy of adsorption by up to 0.009 eV (0.5%), a wider cell (where the site was the same) by 0.02 eV (0.9%), and more held layers by 0.06 eV (3.3%), where the percentages are of those energies' mean size. This face is as it was cut. A real clean Ir(100) takes on a denser, nearly hexagonal top layer, which many adsorbates undo, and which wasn't calculated.", "method": "Plane-wave PAW DFT in our DFT code. rev-vdW-DF2 made the structures and vibrations, from starts that learned potentials proposed, and r²SCAN+rVV10, optB88-vdW and RPBE are single points on those structures. optB88-vdW is close kin to rev-vdW-DF2, so their agreement shows little, and RPBE has no dispersion, so it binds large fragments too weakly. A star marks what is adsorbed. Each fragment is alone in its cell on a clean face, where a film that grows is crowded and rough. Energies are electronic, with no zero-point energy unless they say so. The slab is Ir80, with its lowest 48 atoms held, in a cell of 1.19 nm² by 25 Å, with a dipole correction. Its k-mesh is 2×2 shifted for structures and 3×3 shifted for energies, which are extrapolated from a Gaussian smearing of 0.2 eV. Each energy had a search for lower electronic states. rev-vdW-DF2's also tested for a magnet, and the other methods have spin only where it found one. Wavenumbers are with the slab held still, so by the reduced mass the stretch of a bond to one of its atoms is too low, by up to about half where that atom is much the lighter. Reactants and products are each at their lowest found, and apart, from runs that aren't among those timed here. Atoms count as bonded within 1.22 times the sum of their covalent radii plus 0.1 Å, and hollows of different stacking aren't told apart.", "search": "The learned potential PET-MAD began 18 scans and 40 guesses with the bonds half made, and refined the lowest, which it also tried at 24 other places. Another learned potential climbed from 32 copies of the lowest tops. DFT tried 2 of the lowest paths, and a lower one may exist. Moves between sites and conformers are taken to be faster than the step. One calculator jumped between all these structures, which is the likely cause of any warning on its trajectory's energy.", "known_errors": ["Against 15 barriers of small molecules on Ru, Rh, Ir and NiAl, derived from measurements (three are those of functionals that match molecular beams, one of them RPBE), the mean absolute error was 0.41 eV (46% of the mean size) in rev-vdW-DF2, 0.50 (55%) in r²SCAN+rVV10, 0.35 (39%) in optB88-vdW and 0.16 (18%) in RPBE. On average rev-vdW-DF2 put the 7 from the gas 0.56 eV (77%) too low, the 5 splittings on the surface 0.29 eV (31%) too low and the 3 recombinations 0.28 eV (22%) too high. In rev-vdW-DF2, 29 differences between them of over 0.2 eV (0.87 on average) were 58% off, and 86% had the right sign. So rev-vdW-DF2 missed our pass mark (0.2 eV and 25%, with differences under 50% off and 85% right in sign). RPBE met it. Trends between faces are barely tested. No measured case had a halogen, a precursor or a large ligand, or was on Mo or a silicide.", "A random 162 steps were searched again on PET-MAD alone, about three times as hard and from another seed. In rev-vdW-DF2 its top was over 0.1 eV lower (about 14% of a typical barrier) in 24, and that much higher in 11. Only 10 of the lower ones were converged saddles that lead to the products, and those were at most 0.5 eV lower.", "As a test of the program alone, VASP made r²SCAN+rVV10 single points on the same structures for 1099 steps of smaller fragments without spin. Its barriers differed from our DFT code's by a mean 0.004 eV (0.6% of their mean size), and by at most 0.03."], "outcome": "The top is a saddle that was converged on DFT's forces, with a negative curvature along its mode. DFT relaxations from its two sides gave the structures before and after it. Those could stop at 0.05 eV/Å, so either may be a shelf and no true minimum.", "top_above_the_reactants_eV": {"rev-vdW-DF2": 0.52, "r²SCAN+rVV10": 0.49, "optB88-vdW": 0.56, "RPBE": 0.61, "range": "0.12 eV, 22% of their mean size (0.07 eV without RPBE)"}, "reaction_energy_eV": {"rev-vdW-DF2": -0.28, "r²SCAN+rVV10": -0.36, "optB88-vdW": -0.26, "RPBE": -0.2, "range": "0.16 eV, 58% of their mean size (0.10 eV without RPBE)", "signs": "agree"}, "rates": {"about": "By transition-state theory, at kT/h over the highest in free energy of the top and the two sides, with no tunnelling, diffusion or count of equivalent paths. Where two fragments meet, a constant is per site, and is to be multiplied by both coverages. The adsorbate's atoms vibrate harmonically on a rigid slab, with imaginary modes and those under 50 cm⁻¹ raised to that, which understates the entropy of what is loosely bound.", "°C": [200, 300, 400], "forward": {"rev-vdW-DF2_zero_point_change_to_the_top_eV": -0.12, "rev-vdW-DF2_prefactor_over_the_top_at_300_°C_per_s": "2.9e+12", "log10_rate_constant_per_s": {"rev-vdW-DF2": [8.1, 8.9, 9.5], "r²SCAN+rVV10": [8.4, 9.2, 9.7], "optB88-vdW": [7.8, 8.6, 9.2], "RPBE": [7.2, 8.1, 8.8], "range": [1.2, 1.1, 0.9], "range_without_RPBE": [0.6, 0.6, 0.5]}}, "backward": {"rev-vdW-DF2_zero_point_change_to_the_top_eV": -0.01, "rev-vdW-DF2_prefactor_over_the_top_at_300_°C_per_s": "5.8e+12", "log10_rate_constant_per_s": {"rev-vdW-DF2": [4.2, 5.7, 6.8], "r²SCAN+rVV10": [3.7, 5.4, 6.5], "optB88-vdW": [4.1, 5.6, 6.7], "RPBE": [4.1, 5.7, 6.8], "range": [0.5, 0.3, 0.3], "range_without_RPBE": [0.5, 0.3, 0.3]}}}, "in_rev-vdW-DF2": {"apart": {"CH2C(C)OH*": "C to 3 Ir; C to 1 Ir (×2)", "CHC(C)OH*": "C to 2 Ir (×2)", "H*": "H to 2 Ir"}, "along_the_path": {"before": {"eV_against_the_top_on_the_structures_mesh": -0.06, "parting_C3–H5_Å": 1.16, "bonded": "C to 2 Ir; C to 1 Ir; H to 1 Ir"}, "top": {"eV_against_the_top_on_the_structures_mesh": 0.0, "parting_C3–H5_Å": 1.42, "bonded": "C to 2 Ir (×2); H to 1 Ir"}, "after": {"eV_against_the_top_on_the_structures_mesh": -0.76, "parting_C3–H5_Å": 2.84, "bonded": "C to 2 Ir (×2); H to 2 Ir"}}, "at_the_top": {"bonds_to_the_slab_Å": {"C1–Ir(s)": [1.92, 1.95], "C3–Ir(s)": [2.13, 2.21], "H5–Ir(s)": [1.68]}, "own_bonds_Å": {"C1–C2": 1.43, "C2–C3": 1.44, "C3–H4": 1.1, "C2–O6": 1.34, "O6–H7": 0.98}, "bader_charge_e": -0.31, "bader_charges_e": {"C1": -0.34, "C2": 0.6, "C3": -0.22, "H4": 0.09, "H5": 0.04, "O6": -1.06, "H7": 0.58}, "work_function_eV": {"clean": 5.81, "with_it": 5.11}, "d_band_centre_of_the_bonded_atoms_when_clean_eV": -2.02, "largest_move_of_a_slab_atom_Å": 0.16, "wavenumbers_cm-1": "622i 88 138 262 306 359 447 511 575 615 651 657 947 960 1115 1159 1353 1381 1880 3024 3573", "structure_Å": "C1 0.00 0.00 1.37; C2 -0.41 1.10 2.19; C3 -0.06 2.43 1.74; H4 -0.25 3.24 2.46; H5 1.36 2.51 1.79; O6 -1.07 0.95 3.34; H7 -1.34 0.02 3.44; Ir(s) -1.44 -0.35 0.10; Ir(s) 1.43 -0.33 0.13; Ir(s) -1.41 2.48 0.09; Ir(s) 1.45 2.48 0.12"}}, "run_times": ["a search for a fragment's poses with the learned potential PET-MAD (87 atoms): 574 s on 16 vCPUs (AMD EPYC).", "a search for a step's saddles with the learned potential PET-MAD (87 atoms): 572 s on 16 vCPUs (AMD EPYC).", "rev-vdW-DF2 search for a saddle and its ends in our DFT code, with the learned potential PET-MAD choosing the steps, 2 runs (87 atoms): 734 to 1,143 s each on 16 vCPUs (Intel Xeon).", "rev-vdW-DF2 relaxation of a slab in our DFT code (80 atoms): 58 s on 16 vCPUs (Intel Xeon).", "rev-vdW-DF2 single point on a slab in our DFT code, with a search for lower electronic states, 3 runs (80 to 87 atoms): 29 to 641 s each on 16 vCPUs (AMD EPYC).", "r²SCAN+rVV10 single point on a slab in our DFT code, with a search for lower electronic states, 2 runs (80 to 87 atoms): 193 to 500 s each on 16 vCPUs (AMD EPYC, Intel Xeon).", "optB88-vdW single point on a slab in our DFT code, with a search for lower electronic states, 2 runs (80 to 87 atoms): 49 to 82 s each on 16 vCPUs (AMD EPYC).", "RPBE single point on a slab in our DFT code, with a search for lower electronic states, 2 runs (80 to 87 atoms): 56 to 182 s each on 16 vCPUs (AMD EPYC, Intel Xeon).", "searches for saddles and their ends with a learned potential, and not DFT (87 atoms): 10 s on one shared H100.", "rev-vdW-DF2 force constants of an adsorbate by finite differences in our DFT code, 2 runs (87 atoms): 391 to 700 s each on 16 vCPUs (AMD EPYC)."]}